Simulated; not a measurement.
{"material": "A free film of polar orthorhombic (Pca2₁) HfO2 with (111) faces, 2 layers of cations thick, at its crystal's own lattice, with 4 × (H2O taken up) on each face of the cell, with 1 × (H⁺ taken off on the polarisation's positive face and H⁺ added on its negative one) in the cell", "series": ["A free film of polar orthorhombic (Pca2₁) HfO2 with (111) faces, at its crystal's own lattice, with 4 × (H2O taken up) on each face of the cell, with 1 × (H⁺ taken off on the polarisation's positive face and H⁺ added on its negative one) in the cell. What changes is the thickness.", "A free film of a compound in the phase polar orthorhombic (Pca2₁) with (111) faces, 2 layers of cations thick, at its crystal's own lattice, with 4 × (H2O taken up) on each face of the cell, with 1 × (H⁺ taken off on the polarisation's positive face and H⁺ added on its negative one) in the cell. What changes is the compound.", "A free film of polar orthorhombic (Pca2₁) HfO2 with (111) faces, 2 layers of cations thick, at its crystal's own lattice, with 4 × (H2O taken up) on each face of the cell. What changes is what cancels the polarisation's bound charge."], "method": "Plane-wave PAW DFT in VASP 6.6.1, with static nuclei and a 600 eV cutoff, on a neutral periodic film of Hf8O24H16 with 14 Å of vacuum and a dipole correction. It was cut from the crystal's r²SCAN+rVV10 structure (indexed on a cell of 5.225, 5.015 and 5.038 Å at 90.0°, 90.0° and 90.0°), with a face of 7.108 × 7.242 Å at 60.8°. Energies are on a 1×2 k-mesh that is shifted off Γ. Levels are on a 2×2 one with Γ, which can miss a band's edge, and so are HSE06's energies, as differences from r²SCAN+rVV10's. One-shot HSE06 is HSE06's energy and levels on r²SCAN+rVV10's orbitals, without self-consistency. There is no vibrational energy, substrate or electrode. The learned potential PET-MAD, with an electrostatic term of ours, relaxed 1649 arrangements of a face on 1 cut of the crystal, with the inside held, and then 48 whole films. It also relaxed 7 starts made from the forms that like films take at another thickness or strain, in a smaller cell or in a like compound. With steps from PET-MAD, r²SCAN+rVV10 relaxed 3 structures, and this is the lowest that keeps the phase. The others ended +0.01 and +0.03 eV from it. No larger cell was searched, and no other phase unless this film or a like one fell into it. Every atom was free, with no symmetry. The other functionals' values are single points on that structure and on its crystal's. By our own marks, a film keeps its phase if at most a twentieth of its middle layers' bonds break, as few are new, and as vectors they lie within 0.35 Å of the crystal's on average. A bond that moves by over 1.2 Å counts as broken.", "known_errors": ["We have no measured energy for this sort of ending.", "The crystals' ionisation energies in HSE06, one-shot or self-consistent, against 9 from photoemission on oxides and GaN: 7% off on average (our mark is 10%), and 3 are too large in size; the changes between them are 71% off (mark 50%), and 24 of 27 go the right way. This missed our marks.", "A search with twice the effort, from another seed, found a lower form, by over 0.02 J/m², in 3 of 34 films with an ending or moved ions that keep their phase. The largest gain was 0.09 J/m², or 8% of their mean surface energy.", "The records give the forms so found, but a film with no such start may have missed as much.", "With hydrogen on the faces, the levels depend on which of several nearly tied arrangements is lowest. In 33 of our first 94 watered films with several forms, those within 0.1 eV of each other differed by over 0.5 eV in the vacuum's step, and by up to 1.9 eV, or 30% of an ionisation energy.", "In PBEsol, Quantum ESPRESSO's energies for each area differ from VASP's by 1.1% on average, in 82 of our bare films.", "On average over the 348 of our bare HfO2 films that had both, one-shot HSE06 differs from self-consistent HSE06 by 0.3% in the energy for each area, +0.05 eV (+0.6%) in the ionisation energy and +0.13 eV (+2.5%) in the gap.", "Another code, our DFT code, with its own PAW files, puts the polar, antipolar and tetragonal crystals' r²SCAN+rVV10 energies over the monoclinic's within 2.1 meV per cation of VASP's, and within 3.5%."], "doubts": ["Some of these results are doubtful; see the notes after them."], "thickness_at_the_crystal's_density_nm": 0.59, "r²SCAN+rVV10_phase": "Of the 31 bonds that its middle has as cut, it has broken 0, and it has made 0 new. As vectors they lie 0.10 Å from the crystal's. The coordination there is 6.7. So it keeps its phase.", "energies": {"about": "The film's energy over that of its crystal and the gases, for the area of its two faces, so it's their mean. The cell takes up 8 H2O, as free molecules at 0 K.", "surface_energy_J_per_m2": {"r²SCAN+rVV10": -0.281, "r²SCAN": -0.31, "PBEsol": -0.392, "LDA": -0.721, "one-shot HSE06": -0.177, "HSE06": -0.185}, "the_compound's_usual_phase": "monoclinic (P2₁/c)", "the_film's_energy_over_that_phase's_crystal_and_the_gases_meV_per_cation": {"r²SCAN+rVV10": -151.8, "r²SCAN": -155.8, "PBEsol": -214.8, "LDA": -456.4, "one-shot HSE06": -52.5, "HSE06": -57.0}, "its_own_crystal's_part_of_that_meV_per_cation": {"r²SCAN+rVV10": 44.8, "r²SCAN": 61.7, "PBEsol": 60.0, "LDA": 48.6, "one-shot HSE06": 71.9, "HSE06": 72.4}, "coverage": "8.91 × (H2O taken up) per nm²", "energy_of_the_change_from_the_bare_film_eV": {"for": "the whole cell", "r²SCAN+rVV10": -10.563, "r²SCAN": -9.38, "PBEsol": -9.396, "LDA": -12.594, "one-shot HSE06": -7.887, "HSE06": -7.902, "methods_agree_on_the_sign": "yes"}}, "r²SCAN+rVV10_stress": {"about": "The film's stress beyond its crystal's, as the mean of its two faces. It's positive where a face would shrink, and x is along the cell's first axis.", "surface_stress_N_per_m": {"xx": 0.88, "yy": 0.7, "xy": -0.12}}, "r²SCAN+rVV10_polarisation": {"the_crystal's_bound_charge_by_formal_charges": "0.91 e on each face of the cell (33 μC/cm²), positive on the bottom", "opposite_charge_of_the_moved_ions_e": 1, "cations'_mean_shift_against_the_anions_along_x_y_and_the_normal_A": {"in_the_crystal": [0.204, -0.114, -0.168], "in_the_film's_middle": [0.198, -0.12, -0.184]}, "about_that_shift": "The film's is only rough, and can be about 0.1 Å off. It's taken from the anions that are bonded to its middle cations, so it weighs them unevenly and takes in the next layers too."}, "levels_eV": {"the_top's_vacuum_over_the_bottom's": {"r²SCAN+rVV10": -1.02, "r²SCAN": -1.02, "PBEsol": -0.98, "LDA": -0.98, "HSE06": -1.06}, "about_the_edges": "Against the vacuum beside each face. The film's own edges are its last filled and first empty levels, wherever in the film they lie. The crystal's edges are those of the bulk, placed by the mean potential at the middle layers' cations, so they leave out surface states and confinement.", "the_film's_own_edges": {"r²SCAN+rVV10": {"top": {"ionisation_energy": 5.16, "electron_affinity": 0.44}, "bottom": {"ionisation_energy": 6.18, "electron_affinity": 1.47}, "gap": 4.72}, "one-shot HSE06": {"top": {"ionisation_energy": 5.94, "electron_affinity": 0.53}, "bottom": {"ionisation_energy": 6.96, "electron_affinity": 1.56}, "gap": 5.4}, "HSE06": {"top": {"ionisation_energy": 5.89, "electron_affinity": 0.57}, "bottom": {"ionisation_energy": 6.95, "electron_affinity": 1.64}, "gap": 5.31}}, "the_crystal's_edges": {"r²SCAN+rVV10": {"top": {"ionisation_energy": 5.1, "electron_affinity": 0.13}, "bottom": {"ionisation_energy": 6.13, "electron_affinity": 1.15}, "gap": 4.98}, "one-shot HSE06": {"top": {"ionisation_energy": 5.86, "electron_affinity": -0.38}, "bottom": {"ionisation_energy": 6.88, "electron_affinity": 0.65}, "gap": 6.23}, "HSE06": {"top": {"ionisation_energy": 5.82, "electron_affinity": -0.31}, "bottom": {"ionisation_energy": 6.88, "electron_affinity": 0.75}, "gap": 6.14}}, "change_in_the_crystal's_ionisation_energy_from_the_bare_film_as_the_faces'_mean": {"r²SCAN+rVV10": -1.71, "one-shot HSE06": -1.71, "HSE06": -1.7, "methods_agree_on_the_sign": "yes"}}, "r²SCAN+rVV10_structure": {"about": "Coordinations are Hoppe's effective ones, with their weighted bond lengths. An anion's charge is Bader's, with its hydrogens'. A face's anions are those down to 1.2 Å under its outer layer of cations.", "space_group_within_0.05_A": "P1", "its_cut_leaves_two_like_faces": false, "the_crystal": {"coordination": 6.8, "bond_A": 2.131, "bader_charge_e": 2.67, "anions": ["4 O on 3 cations at 2.10 Å, -1.32 e", "4 O on 4 cations at 2.17 Å, -1.34 e"]}, "layers_of_cations_from_the_top": {"coordination": [6.6, 6.8], "bond_A": [2.13, 2.137], "bader_charge_e": [2.66, 2.66]}, "spacings_between_them_A": [2.934], "their_changes_from_the_crystal's_percent": [-0.2], "each_face's_anions_and_any_foreign_ones_inside": {"top": ["4 O on 3 cations at 2.12 Å, -1.32 e", "2 O on 4 cations at 2.15 Å, -1.33 e", "1 OH on 1 cation at 2.16 Å, -0.69 e", "2 OH on 2 cations at 2.19 Å, -0.69 e", "1 OH2 on 0 cations, -0.01 e", "2 OH2 on 1 cation at 2.37 Å, -0.00 e"], "bottom": ["4 O on 3 cations at 2.12 Å, -1.31 e", "2 O on 4 cations at 2.16 Å, -1.33 e", "2 OH on 1 cation at 2.10 Å, -0.68 e", "1 OH on 2 cations at 2.17 Å, -0.69 e", "2 OH2 on 1 cation at 2.28 Å, -0.01 e"]}, "cell_A": [[7.108, 0.0, 0.0], [3.538, 6.319, 0.0], [0.0, 0.0, 24.2]], "fractional_positions": {"H": "0.0689 0.7069 0.7101; 0.9975 0.9998 0.6517; 0.9767 0.6991 0.6503; 0.3172 0.6168 0.6328; 0.8197 0.2257 0.6313; 0.7447 0.6089 0.6231; 0.1953 0.2346 0.6082; 0.3845 0.4022 0.6064; 0.7528 0.8947 0.5891; 0.0446 0.0744 0.3271; 0.6043 0.4441 0.3188; 0.4357 0.7711 0.3109; 0.8541 0.4989 0.3107; 0.0664 0.5261 0.3100; 0.5494 0.2720 0.2958; 0.0109 0.8065 0.2899", "O": "0.0660 0.7502 0.6725; 0.9725 0.1246 0.6297; 0.4403 0.5041 0.6132; 0.8462 0.6495 0.6093; 0.2454 0.2986 0.5810; 0.7081 0.0252 0.5669; 0.2999 0.9095 0.5539; 0.7754 0.3753 0.5445; 0.1163 0.6995 0.5345; 0.6512 0.7406 0.5007; 0.1161 0.2316 0.4889; 0.4821 0.3170 0.4883; 0.9108 0.0030 0.4553; 0.3691 0.7099 0.4406; 0.9713 0.5910 0.4376; 0.4421 0.0427 0.4296; 0.7791 0.3916 0.4097; 0.3142 0.4056 0.3832; 0.7734 0.9067 0.3704; 0.1281 0.0225 0.3606; 0.5642 0.6702 0.3299; 0.0073 0.4238 0.3200; 0.6584 0.2846 0.3165; 0.1324 0.6914 0.3080", "Hf": "0.9774 0.0463 0.5323; 0.9631 0.5269 0.5278; 0.4546 0.5928 0.5216; 0.4448 0.0663 0.5175; 0.6469 0.7247 0.4084; 0.6343 0.2044 0.4071; 0.1228 0.2774 0.4045; 0.1113 0.7449 0.3942"}}, "notes_on_the_results": {"doubts": ["The first empty level of the film lies so near the vacuum's that it may be a state of the vacuum.", "Its polar shift is only rough, and can be off by up to 40% of the crystal's. It's taken from its middle cations' bonded anions alone, as the film is too thin or too rearranged for their whole cages.", "Some of its molecules are on no cation, and can turn at little cost, so its levels and the vacuum's step are those of just one of many nearly tied arrangements."]}, "run_times": ["a crystal's r²SCAN+rVV10 relaxation in VASP, with steps from PET-MAD (12 atoms): 430 s on 8 vCPUs (AMD EPYC).", "a search of the faces with the learned potential PET-MAD, 5 runs (24 to 48 atoms): 103 to 1,107 s each on 16 vCPUs (AMD EPYC, Intel Xeon).", "a film's r²SCAN+rVV10 relaxation in VASP, with steps from PET-MAD, 3 runs (48 atoms): 358 to 498 s each on 16 vCPUs (AMD EPYC).", "relaxations with the learned potential PET-MAD, 3 runs (24 to 48 atoms): 26 to 53 s each on 8 vCPUs (AMD EPYC, Intel Xeon).", "a film's single points in VASP, in r²SCAN+rVV10, r²SCAN, PBEsol and the LDA, with Bader's charges by critic2 (48 atoms): 516 s on 16 vCPUs (Intel Xeon).", "a film's one-shot HSE06 single point in VASP, after one in r²SCAN+rVV10, 2 runs (24 to 48 atoms): 228 to 352 s each on 16 vCPUs (AMD EPYC, Intel Xeon).", "a film's HSE06 single point in VASP, after one in r²SCAN+rVV10 (48 atoms): 2,518 s on 32 vCPUs (AMD EPYC).", "a crystal's single points in VASP, in r²SCAN+rVV10, r²SCAN, PBEsol and the LDA, with Bader's charges by critic2, 2 runs (12 atoms): 207 to 257 s each on 8 vCPUs (AMD EPYC).", "a crystal's one-shot HSE06 single point in VASP, after one in r²SCAN+rVV10, 3 runs (12 atoms): 124 to 188 s each on 8 vCPUs (AMD EPYC).", "a crystal's HSE06 single point in VASP, after one in r²SCAN+rVV10, 3 runs (12 atoms): 583 to 1,121 s each on 32 vCPUs (AMD EPYC).", "a crystal's r²SCAN+rVV10 relaxation in VASP, with steps from PET-MAD (12 atoms): 473 s on 16 vCPUs (AMD EPYC).", "a crystal's single points in VASP, in r²SCAN+rVV10, r²SCAN, PBEsol and the LDA, with Bader's charges by critic2 (12 atoms): 176 s on 16 vCPUs (AMD EPYC).", "a film's r²SCAN+rVV10 relaxation in VASP, with steps from PET-MAD (24 atoms): 348 s on 8 vCPUs (Intel Xeon).", "a film's single points in VASP, in r²SCAN+rVV10, r²SCAN, PBEsol and the LDA, with Bader's charges by critic2 (24 atoms): 593 s on 8 vCPUs (AMD EPYC).", "a film's HSE06 single point in VASP, after one in r²SCAN+rVV10 (24 atoms): 1,163 s on 16 vCPUs (AMD EPYC).", "a molecule's r²SCAN+rVV10 relaxation in VASP, and its single points in the other functionals (3 atoms): 457 s on 16 vCPUs (AMD EPYC)."]}